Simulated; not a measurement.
{"formula": "PbTe", "space_group": "Fm-3m", "property": "point defect", "of": {"defect": "Li on Pb's site"}, "method": {"name": "HSE06 supercell at one k-point, with the atoms held where r²SCAN+rVV10 left them after a search in PBEsol, and corrected for its size", "program": "VASP 6.6.1, with our DFT code for the band gap and the permittivities, and pydefect 0.10.1 for the correction", "known_error": "Only two deep acceptors' levels were checked, which were 0.06 and 0.13 eV deeper than measured."}, "notes": ["Charges from +1 to −1 were calculated, in a supercell of 54 atoms whose images lie 13.8 Å apart. There, at one mean-value k-point, away from Γ, VASP relaxed eight defect structures with PBEsol, and then, with r²SCAN+rVV10, the best at each charge that the defect held. A relaxation stops, often at its first step in the second functional, once it is predicted to gain under 4 meV more in the first or 8 meV in the second, and that gain is counted. One that runs out of steps may have up to 50 meV left. The size correction (after Kumagai and Oba) uses a static permittivity of over 200.", "A shallow level's depth isn't the hybrid's own, since the model takes its mass and permittivity from the study in r²SCAN.", "The remaining notes are on the crystal's structure and ground state.", "The ground state's two gaps alone don't show whether spin–orbit coupling has inverted the bands.", "Without spin–orbit coupling, the gap in r²SCAN+rVV10 of a compound of Pb, Bi or Po can be far wider than the real one, as it is in PbTe and Bi₂Te₃.", "With spin–orbit coupling a gap in r²SCAN+rVV10 is usually too narrow, unless the bands are inverted, so it needn't be nearer the real one than the gap without."], "caution": "Some of these results are doubtful; see the notes after them.", "values": {"host_band_gap_eV": 1.15, "stable_charges": [0, -1], "transition_levels": [{"charges": "0/-1", "above_valence_band_eV": 0.0, "below_conduction_band_eV": 1.15, "kind": "shallow acceptor"}]}, "structure": {"cell": {"a": 6.49}, "sites": [["Pb", "4a", 0, 0, 0], ["Te", "4b", 0.5, 0.5, 0.5]], "relaxed_in": "r²SCAN+rVV10", "starting_structure": "a calculated one from the Materials Project"}, "ground_state": {"method": "r²SCAN+rVV10", "program": "our DFT code", "energy_above_hull_meV_per_atom": 0, "magnetic_order": "none"}, "repeats": [{"of": "the study of a defect in HSE06", "report": ["Our DFT code repeated one HSE06 run for each charge that counts, on the structure that was picked from VASP's runs, with its own PAW files. Counting from the valence-band top, it has (0/−1) shallow, under 0.01 eV from the valence-band top by a hydrogen-like model (shallow, under 0.01 eV from the valence-band top by a hydrogen-like model). VASP's values are in brackets. Any hydrogen-like estimate comes from our DFT code's own mass. The gap, the step from the supercell's k-point to the true valence-band top and the permittivity weren't repeated. Our DFT code's orbitals weren't examined, so VASP's runs decide which states count. A shallow level is a hydrogen-like estimate, and the search for a deeper state wasn't repeated.", "VASP finds no donor level, and the states that our DFT code repeated give none.", "The repeat doesn't remove any doubt that the notes give."], "run_times": {"this_calculation": ["Our DFT code, HSE06 single point, 2 runs (54 atoms, 1 k-point): 1.8 min and 1.8 min (charged cell) on 16 vCPUs (AMD EPYC).", "pydefect, finite-size charge corrections: 2 s on 4 vCPUs (AMD EPYC).", "Our DFT code, r²SCAN+rVV10 single point with band energies (2 atoms, 7×7×7 k-mesh, bands at 26 k-points): 4 s on 4 vCPUs (AMD EPYC).", "Together these used 57 vCPU-minutes."]}}], "notes_on_the_results": {"notes": ["VASP then ran HSE06 on two of the defect's structures and on the perfect cell, with the atoms held. Those are the states that were stable in r²SCAN or might become so, and the hybrid hasn't tested any other charge. The valence-band top is the perfect cell's highest level, moved by r²SCAN's step from its k-point to the true top, and the gap of 1.1 eV is HSE06's by our DFT code. These values leave out spin–orbit coupling, which narrows the ground state's gap by 0.93 eV.", "As the Fermi level rises through the gap, the defect's charge goes from 0 to −1. (0/−1) is shallow: no deeper state of its hole was found, and a hydrogen-like model with a calculated band mass of 0.15 free-electron masses binds it by under 0.01 eV. No positive state was found to be stable in the gap.", "Counting from the valence-band top, the study from r²SCAN+rVV10's energies, in the same gap, has (0/−1) shallow, under 0.01 eV from the valence-band top by a hydrogen-like model.", "At a charge of −1, it has 6 Te at 3.15 to 3.26 Å, where Pb had 6 Te at 3.25 Å.", "In HSE06 some of the charge is in a band at a charge of 0, so that state is left out.", "These further numbers aren't settled. A state at a charge of 0 isn't counted, since some of the charge is in a band. If it is counted, then by HSE06's own states, at 0 and −1, (0/−1) lies 0.21 eV inside the valence band. The energy of so spread a hole depends on the cell. At its one k-point, the perfect crystal's highest filled level lies 0.29 eV below the valence-band top, and the hole gains up to 0.07 eV by exchange with itself.", "Places off the site weren't searched at a charge of −1, and so small an ion may lie lower at one. Only the nearest neighbours are listed, so longer bonds may be left out.", "The remaining notes are on the crystal's structure and ground state.", "The crystal's relaxation began in space group Pnma with 8 atoms in the primitive cell, and ended within 0.03 Å of the higher symmetry of space group Fm-3m."]}, "run_times": {"this_property": ["Our DFT code, r²SCAN single point, 2 runs (2 atoms): 5 s (5×5×5 k-mesh) and 5 s (8×8×8 k-mesh) on 4 vCPUs (AMD EPYC).", "Our DFT code, r²SCAN single point with band energies, 3 runs (2 atoms): from 5 s (7×7×7 k-mesh, bands at 4 k-points) to 6 s (5×5×5 k-mesh, bands at 13 k-points) on 4 vCPUs (AMD EPYC), summing to 17 s.", "Our DFT code, HSE06 single point with band energies (2 atoms, 6×6×6 k-mesh, bands at 1 k-point): 8 s on 16 vCPUs (AMD EPYC).", "Our DFT code, r²SCAN DFPT Γ-point phonons, permittivity and Born charges with their ground state (2 atoms, 7×7×7 k-mesh, 11×11×11 k-mesh for the density and further k-points of its own for the field's response): 56 s on 4 vCPUs (AMD EPYC).", "Our DFT code, r²SCAN DFPT Γ-point phonons with their ground state (2 atoms, 11×11×11 k-mesh): 16 s on 4 vCPUs (AMD EPYC).", "pydefect, finite-size charge corrections, 8 runs: 1 to 3 s each on 4 vCPUs (AMD EPYC), summing to 11 s.", "Its runs, timed or not, include those on the perfect crystal, and the semilocal search for the defect's structures."]}}